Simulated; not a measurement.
{"material": "amorphous Ta₂O₅", "defect": "Te in place of Ta", "method": "These results are calculated by density functional theory, in the hybrid HSE06 unless a key names another functional. The film is modelled by 6 periodic cells, with no surface, which were chosen from 8 for a low energy and a wide gap. First the learned potential PET-MAD-S 1.6 quenched them from the melt at about 70 K/ps, with springs to keep hot anions from pairing. r²SCAN then aged each by keeping whichever of over 100 local disturbances lowered it, and r²SCAN+rVV10 relaxed it to zero stress. Plain r²SCAN then relaxed its atoms once more. Each site is a random Ta atom of a cell. The film only relaxes about the defect, and isn't melted or annealed with it, so an impurity that was there during growth may be bonded otherwise. Our plane-wave PAW DFT code relaxed each charge at fixed volume and spin, first in r²SCAN (500 eV) from distorted starts and from the neighbouring charges' structures, and then in HSE06 (450 eV) from the best of those, at Γ. Spin–orbit coupling and zero-point motion are left out. Charged cells have Kumagai and Oba's correction, and vertical levels that of Gake et al., both in our own code, with the film's dielectric constants from perturbation theory in r²SCAN, at Γ in one to three of its cells.", "known_error": "In our tests, mostly on vacancies, H and main-group guests in oxides and nitrides, a site's thermodynamic level in HSE06 moved by 0.05 eV in VASP at the same structures (root mean square), by 0.2 in a cell four times as large, and by 0.2 with 60% more starts, which moved a mean of six sites by 0.1. Most hardly moved, and a few by 1 eV or more. Those starts moved HSE06's vertical levels by 0.4 eV, and formation energies in both HSE06 and r²SCAN by 0.2, apart from two sites in Si₃N₄. Where we compared them, HSE06's gaps of such cells lay from about 1.5 eV under measured ones (SiO₂ and AlN) to about 1 over (Nb₂O₅), so whether a level near an edge is in a real film's gap isn't settled.", "check_against_measurements": "In HSE06, eleven vertical levels in amorphous oxides were 0.9 eV from measured absorption, photoemission and detrapping energies (root mean square), which misses our bar of 0.6, though an absorption also has the attraction that these leave out. The error in a change was 1.2 eV, against 2.1 for predicting none. HSE06's thermodynamic levels in two silicate glasses failed against redox potentials in melts: under 80% of pairs were in order, and changes were worse than predicting none. A melt compensates each charge and these cells don't, and the errors follow the defect's charge, by about 1 eV for each unit.", "definitions": "A level is the Fermi level at which two relaxed charges are equal in energy, whatever barrier lies between them. A vertical level keeps the atoms of its first charge, and has no attraction between electron and hole. Each method's edges are its own highest filled and lowest empty levels of the same cell with nothing added. They can be tail states, and they and the film's own traps can lie on the miscoordinated atoms that a fast quench leaves. U is the level at which a charge gains an electron less that at which it loses one. It is given only at sites where every carrier is on or beside the defect, and the spin on the Te changes in both steps with no bond between anions made or broken, so its mean needn't be the difference of the mean levels. A carrier counts as spread if under about half of it lies in a sphere of 15 atoms' volume. So small a cell can't hold a shallow, hydrogen-like state. A state with no unpaired electron is spin-restricted. Each method has its own state of each charge, which is the lowest that it found, except that one with a spread carrier has to be 0.7 eV lower to count, and one with a carrier trapped elsewhere 0.5 eV. Charges that weren't tried can be lower, as the film itself can trap further carriers. A bond is any contact within 0.45 Å of the covalent radii's sum that no third atom bridges at over 80°. Formation energies have the Fermi level at the method's own valence edge, and exchange atoms with trigonal Te and bcc Ta. They leave out what the glass itself gained, where undoing the defect shows a gain. If the Te held all the change, its formal valence would be the charge plus 5. An atom's spin or share is that in its Voronoi cell.", "charges_tried": ["+1", "0", "−1"], "site": "5 of 6", "place_angstrom": [4.57, 1.22, 8.19], "bonds_of_the_Ta_that_was_there_in_r2scan": "O at 1.84, O at 1.90, O at 1.95, O at 2.03, O at 2.13, O at 2.19 Å", "the_host_cells_atoms_by_number_of_bonds_in_r2scan": {"O": {"2": 46, "3": 28, "4": 1}, "Ta": {"5": 4, "6": 22, "7": 4}}, "structure_before_relaxing_made_from_the_r2scan_host": {"lattice_angstrom": [[11.188, -0.169, 0.145], [-0.169, 11.082, -0.002], [0.145, -0.003, 11.201]], "positions_angstrom": {"O1": [6.1, 0.51, 3.44], "O2": [3.11, 2.19, 7.35], "O3": [4.38, 4.87, 0.02], "O4": [6.13, 5.09, 5.58], "O5": [0.82, 10.47, 2.0], "O6": [4.6, 9.61, 4.82], "O7": [9.09, 10.78, 1.97], "O8": [0.57, 0.98, 8.39], "O9": [0.73, 4.13, 7.54], "O10": [9.71, 7.68, 3.4], "O11": [3.5, 2.63, 1.59], "O12": [9.59, 8.35, 9.29], "O13": [4.01, 9.97, 1.25], "O14": [8.76, 10.92, 9.41], "O15": [4.6, 9.09, 10.07], "O16": [3.33, 5.51, 2.93], "O17": [3.1, 0.1, 9.02], "O18": [5.71, 1.5, 1.23], "O19": [4.59, 2.23, 10.13], "O20": [6.05, 4.83, 8.09], "O21": [6.39, 0.8, 9.21], "O22": [9.71, 0.14, 6.88], "O23": [9.81, 6.3, 5.38], "O24": [10.11, 3.0, 6.06], "O25": [3.86, 6.84, 5.2], "O26": [0.37, 4.98, 4.87], "O27": [10.15, 3.55, 3.37], "O28": [6.95, 10.17, 12.5], "O29": [2.79, 3.98, 9.33], "O30": [-0.03, 6.55, 7.56], "O31": [8.14, 2.35, 8.05], "O32": [9.14, 8.61, 0.85], "O33": [0.93, 9.66, 8.52], "O34": [7.57, 3.11, 5.21], "O35": [7.09, 9.66, 7.77], "O36": [0.01, 6.6, 10.35], "O37": [0.49, 1.55, 3.14], "O38": [0.89, 6.17, 2.88], "O39": [8.79, 1.08, 3.94], "O40": [1.52, 7.44, 5.15], "O41": [5.89, 5.18, 2.36], "O42": [2.36, 9.25, 3.44], "O43": [8.45, 7.59, 7.0], "O44": [1.82, 1.86, 10.88], "O45": [2.09, 7.64, 9.39], "O46": [1.74, 10.23, 5.74], "O47": [2.69, 7.3, 1.06], "O48": [7.92, 6.28, 9.79], "O49": [4.79, 10.83, 7.16], "O50": [7.19, 0.45, 6.14], "O51": [6.9, 3.79, 10.48], "O52": [0.43, 8.21, 1.3], "O53": [1.65, 4.66, 0.56], "O54": [2.71, 4.32, 5.5], "O55": [5.72, 6.98, 11.16], "O56": [10.16, 5.57, 1.59], "O57": [7.99, 1.14, 0.3], "O58": [3.09, 0.8, 3.71], "O59": [7.5, 2.82, 2.52], "O60": [0.53, 1.07, 5.44], "O61": [8.24, 5.35, 3.58], "O62": [7.25, 9.03, 10.39], "O63": [5.06, 3.07, 3.88], "O64": [3.33, 8.65, 7.23], "O65": [7.87, 9.23, 5.02], "O66": [10.68, -0.37, -0.19], "O67": [5.18, 7.85, 2.11], "O68": [5.91, 7.12, 8.54], "O69": [3.61, 5.64, 7.52], "O70": [5.64, 2.48, 7.24], "O71": [10.62, 9.77, 4.23], "O72": [2.04, 9.85, 10.88], "O73": [10.64, 8.9, 6.71], "O74": [8.71, 4.79, 7.34], "O75": [5.92, 7.94, 6.22], "Ta76": [8.67, 10.23, 11.2], "Ta77": [4.54, 1.67, 2.87], "Ta78": [6.48, 2.0, 10.72], "Ta79": [6.83, 4.14, 3.71], "Ta80": [2.9, 3.38, -0.1], "Ta81": [3.0, 8.69, 5.35], "Ta82": [2.57, 3.99, 7.44], "Ta83": [1.21, 0.3, 10.06], "Ta84": [7.77, 7.99, 8.67], "Ta85": [10.18, 5.46, 3.55], "Ta86": [0.65, 6.26, 0.85], "Ta87": [8.11, 0.46, 7.83], "Ta88": [3.06, 9.19, 9.05], "Ta89": [5.53, 8.94, 0.55], "Ta90": [11.35, 10.69, 7.07], "Ta91": [5.21, 6.3, 6.72], "Ta92": [6.24, 5.57, 9.9], "Ta93": [4.51, 6.12, 1.58], "Ta94": [7.18, 3.6, 6.96], "Ta95": [10.26, 9.18, 2.29], "Ta96": [10.3, 2.02, 4.45], "Ta97": [7.61, 0.88, 2.38], "Ta98": [10.47, 4.8, 6.7], "Ta99": [0.14, 7.77, 8.89], "Ta100": [9.44, 8.26, 5.37], "Ta101": [1.36, 0.01, 3.9], "Ta102": [2.2, 5.79, 4.43], "Ta103": [6.16, 9.85, 5.91], "Ta104": [2.3, 9.15, 1.49], "Te105": [4.57, 1.22, 8.19]}}, "gap_in_hse06_ev": 4.89, "gap_in_r2scan_ev": 3.77, "levels": [{"charges": "+1/0", "above_valence_edge_in_hse06_ev": 2.89, "below_conduction_edge_in_hse06_ev": 2.0, "above_valence_edge_in_r2scan_ev": 2.02}, {"charges": "0/−1", "above_valence_edge_in_hse06_ev": 1.67, "below_conduction_edge_in_hse06_ev": 3.22, "above_valence_edge_in_r2scan_ev": 1.01}, {"charges": "+1/−1", "above_valence_edge_in_hse06_ev": 2.28, "below_conduction_edge_in_hse06_ev": 2.61, "above_valence_edge_in_r2scan_ev": 1.52}], "vertical_levels": [{"from_charge": "+1", "to_charge": "0", "above_valence_edge_in_hse06_ev": 4.59, "below_conduction_edge_in_hse06_ev": 0.29}, {"from_charge": "0", "to_charge": "+1", "above_valence_edge_in_hse06_ev": 0.83, "below_conduction_edge_in_hse06_ev": 4.06}, {"from_charge": "0", "to_charge": "−1", "above_valence_edge_in_hse06_ev": 2.93, "below_conduction_edge_in_hse06_ev": 1.96}, {"from_charge": "−1", "to_charge": "0", "above_valence_edge_in_hse06_ev": 0.64, "below_conduction_edge_in_hse06_ev": 4.25}], "u_by_charge_in_hse06_ev": {"0": -1.22}, "states_in_hse06": [{"charge": "+1", "unpaired_electrons": 0, "lowest_of_the_charges_tried_at_fermi_levels": "below 2.28 eV", "formation_energy_in_r2scan_ev": 6.09, "correction_included_in_hse06_ev": 0.04, "bonds_of_the_added_Te": "O at 1.86, O at 1.86, O at 1.90, O at 1.95, O at 1.95, O at 2.04 Å", "unpaired_electrons_tried_in_either_method": [0], "starts": {"HSE06": 1, "r²SCAN": 7}, "largest_force_ev_per_angstrom": 0.023, "relaxed_positions_of_atoms_that_moved_over_0.15_angstrom": {"O14": [8.61, 10.91, 9.47], "O17": [3.16, 0.28, 9.34], "O18": [5.71, 1.62, 1.14], "O19": [4.62, 2.35, 10.0], "O22": [9.65, -0.01, 6.91], "O28": [6.92, 10.26, 12.37], "O33": [1.05, 9.81, 8.48], "O36": [0.18, 6.78, 10.36], "O45": [2.18, 7.78, 9.16], "O49": [4.41, 10.7, 7.54], "O50": [6.97, 0.36, 6.24], "O64": [3.42, 8.55, 7.13], "O73": [10.78, 8.83, 6.77], "O75": [6.02, 7.79, 6.15], "Ta78": [6.64, 2.02, 10.73], "Ta88": [3.18, 9.38, 8.87], "Ta99": [0.28, 7.83, 8.8], "Ta103": [6.31, 9.65, 5.84], "Te105": [4.52, 1.29, 8.37]}}, {"charge": "0", "unpaired_electrons": 1, "carriers": "on or beside the defect", "formation_energy_in_r2scan_ev": 8.12, "bonds_of_the_added_Te": "O at 1.83, O at 1.91, O at 1.91, O at 2.05, O at 2.33 Å", "atoms_with_most_spin": [{"atom": "Te105", "spin": 0.29}, {"atom": "O17", "spin": 0.15, "from_the_added_atom_angstrom": 2.1, "bonds": "Ta at 2.01, Te at 2.05, Ta at 2.24 Å"}, {"atom": "O70", "spin": 0.13, "from_the_added_atom_angstrom": 1.9, "bonds": "Te at 1.91, Ta at 1.96 Å"}], "unpaired_electrons_tried_in_either_method": [1], "starts": {"HSE06": 1, "r²SCAN": 9}, "largest_force_ev_per_angstrom": 0.029, "relaxed_positions_of_atoms_that_moved_over_0.15_angstrom": {"O2": [3.03, 2.1, 7.09], "O19": [4.65, 2.28, 10.41], "O29": [2.89, 3.73, 9.26], "O49": [4.65, 10.87, 6.9], "O70": [5.58, 2.51, 7.07], "Te105": [4.48, 1.24, 7.98]}}, {"charge": "−1", "unpaired_electrons": 0, "carriers": "on or beside the defect", "lowest_of_the_charges_tried_at_fermi_levels": "above 2.28 eV", "formation_energy_in_r2scan_ev": 9.13, "correction_included_in_hse06_ev": 0.02, "bonds_of_the_added_Te": "O at 1.86, O at 1.91, O at 1.94, O at 2.25 Å", "unpaired_electrons_tried_in_either_method": [0, 2], "starts": {"HSE06": 1, "r²SCAN": 18}, "largest_force_ev_per_angstrom": 0.037, "relaxed_positions_of_atoms_that_moved_over_0.15_angstrom": {"O2": [3.0, 2.13, 6.96], "O6": [4.62, 9.47, 4.73], "O17": [2.94, -0.01, 8.87], "O18": [5.8, 1.43, 1.38], "O19": [4.72, 2.31, 10.54], "O21": [6.61, 0.91, 9.35], "O29": [2.95, 3.63, 9.23], "O34": [7.71, 3.22, 5.15], "O49": [4.61, 10.93, 6.77], "O70": [5.59, 2.54, 6.88], "Te105": [4.46, 1.32, 7.87]}}]}